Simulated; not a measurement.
{"material": "amorphous SiO₂/largely crystalline HfO₂ with an oxide layer of 50% Nd and 50% U, at 3.6×10¹⁴ cations/cm²", "family": "thinner and thicker dipole layers between amorphous silica and largely crystalline hafnia", "design": {"dopant": "U", "codopant": "Nd", "share": 50, "cations": 4}, "added_cations_1e14_per_cm2": {"Nd": 1.81, "U": 1.81}, "method": "Learned potentials made this structure. NEP89 quenched the two films, and PET-MAD relaxed them, and then, with every mass set to 25 u, melted the middle of the stack at 5000 K, held it at 3200 K for 4.5 ps, cooled it to 1400 K in 9 ps and then to 100 K, and relaxed it. r²SCAN in our DFT code at 500 eV (PAW, Γ point, dipole correction) then relaxed it for up to 12 steps, towards 0.12 eV/Å. Atoms tagged 0 stayed where the potentials put them, and those tagged 2 moved as one body. The undoped stacks' and crystalline oxides' values were calculated beforehand in our DFT code, with the same PAW files. A threshold shift is the vacuum step of a blank, which is the same stack with a layer of HfO₂, less this stack's. The learned potential is poor for open 4f shells, so it melted La in place of Nd, and only the DFT relaxation tells the two apart. There Nd is trivalent, with its 4f electrons held in the core, so their levels are left out of the gap. The blank's layer has as many cations as this one. What HSE06 adds to the blank is taken from a blank with eight. No cell was tested for whether bonds still join the silica to the hafnia.", "check_against_measurements": "At this dose the method failed its check. With La, Al and Y, mean shifts from the blank were 0.165 V off, where predicting no shift gives 0.166, though the three came out in the measured order. From the stack with no layer, which wasn't the check's zero, they were 0.05 V off. The measured values were interpolated or scaled from other doses, and the other elements and quantities are unchecked at this one. No measured shift was compared for Nd. No measured shift was compared for U.", "limits": "There is no silicon channel, gate metal or fixed charge, and the layer was put at the interface by hand. The potentials have no explicit long-range electrostatics. PET-MAD's energies favour large dipoles more than r²SCAN's do, so it probably exaggerates differences between layers. The slab's free faces can set its gap. The melt's height is fixed by an assumed volume for each oxide, which the added thickness mostly repeats.", "note": "This is one small glass. Its step scatters from glass to glass by 0.6 to 1.2 V, depending on the layer, so only the mean of many is a prediction. A state's shares are as our DFT code divides it among the atoms, and another division would give other shares.", "caution": "Some of these results are doubtful; see the notes after them.", "zero_of_the_shifts": "The blank only adds HfO₂ to HfO₂, which should shift nothing, yet its vacuum step lies 0.21 ± 0.05 V from that of the stack with no layer, for an unknown cause. So the zero of these shifts is unsure by about that much, and those from the blank were mostly more negative than the measured ones.", "threshold_shift_of_all_cells_V": {"mean": -0.228, "standard_error": 0.063, "cells": 125, "mean_from_the_stack_with_no_layer": -0.016}, "r2SCAN": {"vacuum_step_hafnia_less_silica_eV": -0.836, "slab_gap_eV": 1.051, "highest_filled_state_shares": {"O": 0.94, "Si": 0.04, "Hf": 0.0, "U": 0.0, "Nd": 0.02}, "lowest_empty_state_shares": {"O": 0.08, "Si": 0.0, "Hf": 0.0, "U": 0.91, "Nd": 0.0}, "threshold_shift_V": -0.086, "largest_force_left_eV_per_angstrom": 0.062, "dopants": {"Nd": {"effective_coordination_number": 5.82, "oxygen_bond_angstrom": 2.397, "share_of_its_oxygens_on_Si": 0.69, "share_of_its_oxygens_on_Hf": 0.46}, "U": {"effective_coordination_number": 4.16, "oxygen_bond_angstrom": 2.016, "share_of_its_oxygens_on_Si": 0.4, "share_of_its_oxygens_on_Hf": 0.4}}, "Si_O_Si_bridges": 39, "oxygens_on_one_Si": 18, "O_O_bonds": 0}, "structure_from_the_learned_potentials": {"cell_angstrom": [10.5, 10.5, 28.0], "elements": "O O Si Si Si O O O Si O O Si O O Si O Si O Si Si O O O O O Si O Si O O O O Si O Si Si O O Si O O O O Si O O O O O O Si O O Si O O O O O O Si O Si O Si Si O O O Si Si O O O O O O O Hf O O Hf O Hf O Hf Hf O Hf O Hf Hf O O Hf O O O Hf O O O O O O Hf O O Hf O O Hf O O Hf O Hf O Hf O Hf Hf Hf O Hf O Hf O O O Hf O O O O O O O O O Hf O O Hf O O U O O O O U Nd Nd O O O", "tags": "1110001110011001101110100001111000000010001001111010111100111110101110002211112111212211122112112221222112211121111121111221221112121211221111121111111111111", "positions_angstrom": [[6.264, 8.801, 10.24], [9.132, 10.451, 10.961], [0.614, 5.488, 11.002], [5.177, 0.056, 6.819], [10.236, 8.836, 7.205], [8.065, 0.122, 8.518], [4.934, 2.158, 15.113], [1.19, 6.07, 12.375], [5.992, 1.474, 14.05], [1.141, 4.42, 7.598], [4.697, 5.555, 5.638], [1.918, 2.957, 11.612], [2.31, 0.845, 14.788], [2.021, 5.082, 5.234], [1.091, 3.98, 6.032], [9.988, 1.351, 15.004], [4.22, 7.377, 13.691], [6.965, 6.523, 6.782], [9.452, 0.038, 9.39], [4.844, 4.814, 9.461], [1.159, 6.156, 9.589], [5.476, 10.496, 8.382], [8.148, 6.85, 9.171], [4.266, 1.364, 6.42], [8.49, 2.088, 6.789], [3.159, 6.142, 5.764], [2.283, 10.496, 5.448], [5.555, 10.295, 9.981], [0.87, 3.912, 10.89], [2.357, 1.918, 10.453], [5.111, 6.285, 10.182], [9.384, 10.019, 6.409], [2.674, 8.983, 5.962], [4.204, 9.258, 6.54], [2.622, 1.268, 6.432], [8.585, 3.684, 6.446], [8.774, 4.814, 7.626], [2.877, 6.382, 7.351], [1.52, 0.896, 9.469], [6.706, 0.15, 6.213], [2.934, 7.616, 5.08], [1.292, 8.655, 6.794], [10.443, 1.313, 9.188], [8.154, 0.487, 6.94], [1.854, 2.555, 5.854], [9.674, 7.955, 11.143], [3.252, 4.678, 9.24], [3.818, 5.843, 13.549], [5.425, 3.609, 10.371], [9.471, 7.399, 7.012], [2.354, 0.143, 16.239], [7.084, 4.106, 5.855], [7.296, 6.798, 11.562], [9.648, 9.331, 11.994], [6.43, 1.088, 10.518], [5.858, 10.389, 13.97], [10.009, 3.853, 5.599], [5.543, 4.683, 8.002], [2.738, 6.492, 16.252], [9.467, 5.466, 11.047], [8.663, 6.807, 10.689], [7.433, 2.163, 14.23], [5.903, 7.43, 10.996], [2.164, 1.002, 7.992], [6.24, 2.507, 11.236], [2.068, 5.464, 8.415], [7.643, 3.168, 11.713], [1.531, 10.071, 10.35], [2.01, 9.051, 16.246], [8.352, 6.4, 7.644], [6.032, 5.204, 6.528], [10.206, 9.215, 8.786], [9.408, 3.333, 21.275], [1.902, 10.193, 20.656], [1.886, 1.704, 19.269], [6.628, 1.033, 17.683], [3.216, 3.674, 12.198], [4.544, 1.358, 19.265], [3.344, 8.594, 21.105], [1.256, 2.126, 12.853], [10.175, 4.942, 19.188], [6.457, 6.015, 15.934], [9.986, 8.677, 22.92], [5.911, 3.74, 20.047], [1.932, 1.598, 22.581], [3.113, 1.557, 20.918], [6.88, 8.628, 14.023], [5.126, 5.747, 20.057], [4.782, 1.894, 17.342], [4.161, 3.375, 21.071], [8.719, 1.414, 21.07], [0.438, 0.252, 18.951], [2.779, 8.087, 13.699], [6.843, 4.75, 21.816], [5.936, 0.035, 20.094], [3.322, 8.36, 18.999], [9.798, 7.027, 21.034], [7.245, 7.74, 22.846], [5.97, 6.614, 21.895], [9.854, 3.991, 13.905], [9.913, 10.168, 20.78], [1.537, 3.549, 20.782], [2.013, 8.645, 22.735], [6.804, 1.958, 20.495], [5.232, 7.866, 12.477], [0.659, 6.92, 22.495], [1.756, 6.809, 20.796], [2.124, 4.118, 14.709], [6.186, 7.334, 18.952], [2.613, 4.922, 18.961], [1.925, 5.024, 22.804], [3.753, 8.26, 17.119], [7.805, 4.488, 15.882], [0.089, 6.978, 15.023], [7.641, 9.868, 17.492], [3.839, 0.065, 16.88], [8.752, 5.237, 21.036], [4.238, 10.215, 10.843], [1.178, 3.531, 18.704], [5.089, 7.745, 15.042], [1.708, 6.304, 14.289], [3.056, 5.17, 21.096], [0.544, 3.382, 22.476], [2.883, 3.029, 17.085], [8.415, 8.536, 21.441], [9.928, 1.417, 22.763], [4.268, 3.854, 13.844], [1.144, 0.854, 17.023], [9.683, 1.699, 19.253], [7.412, 10.33, 21.439], [3.636, 4.934, 17.211], [9.949, 5.208, 22.816], [9.652, 9.75, 17.675], [5.429, 8.385, 20.658], [7.494, 6.839, 20.439], [4.922, 4.734, 15.624], [3.974, 6.76, 22.156], [4.34, 0.018, 21.343], [7.414, 6.665, 14.341], [5.0, 6.515, 17.486], [8.841, 4.783, 17.718], [7.718, 4.315, 19.252], [5.729, 8.887, 17.674], [0.72, 10.267, 22.369], [7.516, 9.113, 19.34], [8.462, 9.19, 13.092], [0.827, 2.58, 15.007], [7.656, 6.513, 17.574], [7.81, 9.084, 15.69], [5.345, 2.171, 12.647], [0.006, 3.663, 16.926], [8.003, 4.164, 13.571], [2.58, 10.331, 12.321], [10.222, 9.147, 15.243], [6.148, 4.537, 13.352], [0.42, 9.549, 12.931], [5.246, 3.731, 18.119]]}, "structure_after_r2SCAN": {"cell_angstrom": [10.5, 10.5, 28.0], "elements": "O O Si Si Si O O O Si O O Si O O Si O Si O Si Si O O O O O Si O Si O O O O Si O Si Si O O Si O O O O Si O O O O O O Si O O Si O O O O O O Si O Si O Si Si O O O Si Si O O O O O O O Hf O O Hf O Hf O Hf Hf O Hf O Hf Hf O O Hf O O O Hf O O O O O O Hf O O Hf O O Hf O O Hf O Hf O Hf O Hf Hf Hf O Hf O Hf O O O Hf O O O O O O O O O Hf O O Hf O O U O O O O U Nd Nd O O O", "tags": "1110001110011001101110100001111000000010001001111010111100111110101110002211112111212211122112112221222112211121111121111221221112121211221111121111111111111", "positions_angstrom": [[6.258, 8.803, 10.194], [9.134, 10.45, 10.959], [0.584, 5.468, 10.963], [5.177, 0.056, 6.819], [10.236, 8.836, 7.205], [8.065, 0.122, 8.518], [4.884, 2.12, 15.038], [1.182, 6.046, 12.322], [5.964, 1.454, 13.991], [1.141, 4.42, 7.598], [4.697, 5.555, 5.638], [1.901, 2.957, 11.555], [2.292, 0.802, 14.695], [2.021, 5.082, 5.234], [1.091, 3.98, 6.032], [9.996, 1.335, 14.881], [4.193, 7.379, 13.617], [6.965, 6.523, 6.782], [9.453, 0.041, 9.384], [4.836, 4.808, 9.448], [1.135, 6.157, 9.566], [5.476, 10.496, 8.382], [8.141, 6.856, 9.169], [4.266, 1.364, 6.42], [8.49, 2.088, 6.789], [3.159, 6.142, 5.764], [2.283, 10.496, 5.448], [5.534, 10.29, 9.978], [0.826, 3.889, 10.846], [2.363, 1.911, 10.424], [5.124, 6.271, 10.164], [9.384, 10.019, 6.409], [2.674, 8.983, 5.962], [4.204, 9.258, 6.54], [2.622, 1.268, 6.432], [8.585, 3.684, 6.446], [8.774, 4.814, 7.626], [2.877, 6.382, 7.351], [1.511, 0.889, 9.46], [6.706, 0.15, 6.213], [2.934, 7.616, 5.08], [1.292, 8.655, 6.794], [10.44, 1.316, 9.179], [8.154, 0.487, 6.94], [1.854, 2.555, 5.854], [9.692, 7.957, 11.141], [3.242, 4.681, 9.249], [3.811, 5.843, 13.484], [5.413, 3.597, 10.347], [9.471, 7.399, 7.012], [2.278, 0.079, 16.136], [7.084, 4.106, 5.855], [7.299, 6.863, 11.558], [9.676, 9.338, 11.986], [6.435, 1.072, 10.5], [5.889, 10.368, 13.912], [10.009, 3.853, 5.599], [5.543, 4.683, 8.002], [2.661, 6.453, 16.166], [9.436, 5.466, 11.041], [8.666, 6.826, 10.682], [7.4, 2.171, 14.183], [5.898, 7.438, 10.951], [2.164, 1.002, 7.992], [6.223, 2.492, 11.196], [2.068, 5.464, 8.415], [7.633, 3.154, 11.682], [1.5, 10.07, 10.35], [1.903, 9.001, 16.128], [8.352, 6.4, 7.644], [6.032, 5.204, 6.528], [10.206, 9.215, 8.786], [9.316, 3.246, 21.173], [1.81, 10.106, 20.555], [1.827, 1.62, 19.147], [6.557, 0.994, 17.484], [3.19, 3.694, 12.128], [4.478, 1.272, 19.16], [3.253, 8.507, 21.003], [1.263, 2.116, 12.809], [10.069, 4.862, 19.071], [6.366, 5.997, 15.845], [9.895, 8.59, 22.818], [5.82, 3.646, 19.963], [1.841, 1.512, 22.48], [3.022, 1.47, 20.817], [6.877, 8.576, 13.914], [5.038, 5.664, 19.957], [4.711, 1.827, 17.244], [4.07, 3.288, 20.969], [8.628, 1.327, 20.969], [0.366, 0.176, 18.86], [2.771, 8.118, 13.606], [6.752, 4.662, 21.714], [5.843, -0.068, 20.012], [3.223, 8.298, 18.903], [9.707, 6.94, 20.932], [7.154, 7.653, 22.744], [5.878, 6.526, 21.793], [9.822, 3.942, 13.859], [9.821, 10.081, 20.678], [1.446, 3.462, 20.68], [1.922, 8.558, 22.633], [6.723, 1.863, 20.372], [5.21, 7.866, 12.418], [0.567, 6.833, 22.393], [1.664, 6.722, 20.694], [2.075, 4.127, 14.615], [6.098, 7.258, 18.867], [2.508, 4.835, 18.857], [1.833, 4.937, 22.702], [3.666, 8.225, 17.03], [7.732, 4.451, 15.741], [0.021, 7.012, 14.896], [7.551, 9.808, 17.398], [3.75, -0.002, 16.794], [8.661, 5.15, 20.934], [4.241, 10.209, 10.868], [1.08, 3.439, 18.613], [5.054, 7.729, 14.978], [1.659, 6.344, 14.234], [2.964, 5.083, 20.994], [0.453, 3.295, 22.374], [2.772, 2.979, 16.927], [8.323, 8.45, 21.34], [9.837, 1.33, 22.661], [4.232, 3.849, 13.77], [1.064, 0.801, 16.907], [9.642, 1.642, 19.162], [7.32, 10.243, 21.337], [3.544, 4.882, 17.128], [9.857, 5.12, 22.714], [9.566, 9.739, 17.55], [5.338, 8.298, 20.556], [7.403, 6.757, 20.342], [4.86, 4.689, 15.557], [3.883, 6.673, 22.055], [4.249, -0.069, 21.241], [7.349, 6.613, 14.248], [4.908, 6.473, 17.392], [8.737, 4.685, 17.624], [7.615, 4.214, 19.144], [5.634, 8.854, 17.629], [0.629, 10.18, 22.267], [7.449, 9.034, 19.242], [8.514, 9.191, 13.116], [0.834, 2.561, 14.959], [7.561, 6.418, 17.492], [7.752, 8.952, 15.635], [5.321, 2.162, 12.596], [-0.079, 3.57, 16.81], [7.979, 4.152, 13.524], [2.537, 10.336, 12.307], [10.118, 9.176, 15.184], [6.134, 4.518, 13.292], [0.436, 9.57, 12.936], [5.12, 3.66, 18.033]]}, "notes_on_the_results": {"known_limit": "Where our DFT code holds a lanthanide's 4f shell in the core, it uses pslibrary's PAW files with an added f projector. That projector was set by agreement with VASP, so a repeat in VASP isn't wholly independent. "}, "run_times": ["melt and quench of 2 cells with the learned potential PET-MAD, 64 runs (157 atoms): 1,991 to 5,179 s each on 4 vCPUs (AMD EPYC, Intel Xeon).", "r²SCAN relaxation in our DFT code, 126 runs (157 atoms): 367 to 2,082 s each on 16 vCPUs (AMD EPYC, Intel Xeon).", "HSE06 single point in our DFT code, 4 runs (157 atoms): 545 to 947 s each on 16 vCPUs (AMD EPYC)."]}